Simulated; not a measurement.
{"formula": "Pd15AuIn4", "space_group": "P4/mmm", "property": "orbital make-up of the electronic states", "method": {"name": "r²SCAN, with Löwdin's projections of the states", "program": "our DFT code", "known_error": "In our tests on 61 crystals, our DFT code and VASP agreed within 0.05 eV on a centre and 1 point on a share nine times in ten, but another choice of orbitals often changes a share by 10 to 60% of itself, and typically moves a centre by 0.1 eV, or by 0.3 for an early metal's d and 0.7 for a metal's p."}, "notes": ["Our DFT code projects the states on free atoms' orbitals, made orthogonal by Löwdin's method, and our own script averages over energy, so counts and shares are approximate.", "A shell's centre is the mean energy of the middle 80% of its filled states, over all its element's atoms, and its marks are the means around their 10% and 90% points. Its count includes its share of the bonds, so a formally empty shell has one too.", "Energies are from the Fermi level, and states are counted down to −12 eV, or −17 for In 5s and In 5p. A shell may have gaps between its marks, so its centre is a mean and needn't be a level. Weight in a distant band can pull a mark far out, and the centre too.", "Densities of states are of both spins, and are converged to about 5%, except beside narrow peaks and in dips. Those at the Fermi level are averaged over about 0.1 eV, so beside a steep edge they take in its tail.", "The rest of the states lies in shells that aren't named, such as most elements' outer s, or in no orbital, as between the atoms. Most metals' empty p shells aren't projected on, so their neighbours' counts and shares take in part of that weight.", "These states are calculated without spin–orbit coupling, which would split Au 5d and In 5p."], "values": {"filled_shells": {"Pd 4d": {"electrons_per_atom": 9.4, "centre_eV": -2.45, "lower_mark_eV": -4.3, "upper_mark_eV": -0.7}, "Au 5d": {"electrons_per_atom": 9.7, "centre_eV": -4.21, "lower_mark_eV": -5.3, "upper_mark_eV": -1.5}, "In 5s": {"electrons_per_atom": 1.1, "centre_eV": -6.11, "lower_mark_eV": -7.8, "upper_mark_eV": -0.9}, "In 5p": {"electrons_per_atom": 1.9, "centre_eV": -3.64, "lower_mark_eV": -5.7, "upper_mark_eV": -1.2}}, "states_at_the_fermi_level_per_eV_per_atom": 0.69, "mean_states_per_eV_per_atom_in_ranges_from_the_fermi_level": {"−1.5 to 0 eV": 1.46, "−0.3 to 0 eV": 1.03, "0 to 0.3 eV": 0.47, "0 to 1.5 eV": 0.28}, "shares_at_the_fermi_level_percent": {"Pd 4d": 82, "In 5s": 4, "In 5p": 4, "Au 5d": 1, "the rest": 9}, "states_at_the_fermi_level_per_eV_per_atom_of_its_element": {"Pd 4d": 0.75, "Au 5d": 0.12, "In 5s": 0.14, "In 5p": 0.13}}, "structure": {"cell": {"a": 4, "c": 19.853}, "sites": [["Pd", "1a", 0, 0, 0], ["Pd", "2e", 0, 0.5, 0.5], ["Pd", "2g", 0, 0, 0.1977], ["Pd", "2g", 0, 0, 0.3989], ["Pd", "4i", 0, 0.5, 0.099], ["Pd", "4i", 0, 0.5, 0.2984], ["Au", "1c", 0.5, 0.5, 0], ["In", "2h", 0.5, 0.5, 0.1987], ["In", "2h", 0.5, 0.5, 0.3996]], "relaxed_in": "r²SCAN", "starting_structure": "a calculated one from the Alexandria database"}, "ground_state": {"method": "r²SCAN", "program": "our DFT code", "energy_above_hull_meV_per_atom": 23, "magnetic_order": "none"}, "notes_on_the_results": {"notes": ["Within 1.5 eV of the Fermi level the density of states, per eV and atom and averaged over about 0.1 eV, is highest (2.65) at the lower end of that range. Within 1.5 eV of the Fermi level it is lowest (0.18) at +0.95 eV."]}, "run_times": {"this_property": ["Our DFT code, r²SCAN single point with density of states (20 atoms, 243 k-points, 1,156-point k-mesh for the density of states): 1.7 min on 16 vCPUs (Intel Xeon)."]}}